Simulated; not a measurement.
{"formula": "MgSb2F12", "space_group": "P-1", "property": "electric field gradients and quadrupole couplings", "method": {"name": "r²SCAN+rVV10", "program": "dft", "known_error": "In our tests on 74 crystals, 83 quadrupole couplings of various elements lay typically 10% from the measured ones, and within 25% four times in five, though small ones can be far off."}, "notes": ["The gradients are for atoms at rest. Vzz is the tensor's principal value of largest size. A coupling is the size of eQVzz/h, for the isotope's tabulated quadrupole moment Q (Stone, IAEA, INDC(NDS)-0833, 2021). A site's number counts its element's sites in the structure's order.", "Spin–orbit coupling is left out, which can move the gradients at and beside Sb. In our tests it moved some heavy elements' by next to nothing, and Bi's in Bi₂Se₃ by over half.", "The remaining notes are on the crystal's structure and ground state.", "The gap of a halide in r²SCAN+rVV10 is typically 25 to 35% too narrow, by our tests."], "structure": {"cell": {"a": 4.933, "b": 5.337, "c": 8.507, "alpha": 74.33, "beta": 89.59, "gamma": 63}, "sites": [["Mg", "1a", 0, 0, 0], ["Sb", "2i", 0.2654, 0.5104, 0.7337], ["F", "2i", 0.0092, 0.7339, 0.8724], ["F", "2i", 0.0345, 0.2604, 0.4468], ["F", "2i", 0.0737, 0.26, 0.807], ["F", "2i", 0.4502, 0.7464, 0.0636], ["F", "2i", 0.4575, 0.7456, 0.7112], ["F", "2i", 0.4617, 0.7467, 0.3708]], "relaxed_in": "r²SCAN+rVV10", "starting_structure": "a guess, made by putting other elements into another crystal's structure, and relaxing or resizing it with learned potentials"}, "values": {"sites": {"Mg": {"Vzz_1e21_V_per_m2": -0.35, "asymmetry": 0.73, "isotope": "25Mg", "quadrupole_coupling_size_MHz": 1.68, "highest_NQR_line_MHz": 0.466}, "Sb": {"Vzz_1e21_V_per_m2": 5.31, "asymmetry": 0.22, "Vzz_axis": "at 61° to its shortest bond (to F)", "isotope": "121Sb", "quadrupole_coupling_size_MHz": 69.7, "highest_NQR_line_MHz": 20.7}, "F1": {"Vzz_1e21_V_per_m2": 15.0, "asymmetry": 0.12}, "F2": {"Vzz_1e21_V_per_m2": 18.3, "asymmetry": 0.02}, "F3": {"Vzz_1e21_V_per_m2": 15.6, "asymmetry": 0.1}, "F4": {"Vzz_1e21_V_per_m2": 14.1, "asymmetry": 0.17}, "F5": {"Vzz_1e21_V_per_m2": 17.2, "asymmetry": 0.02}, "F6": {"Vzz_1e21_V_per_m2": 17.3, "asymmetry": 0.01}}}, "ground_state": {"method": "r²SCAN+rVV10", "program": "dft", "energy_above_hull_meV_per_atom": 0, "magnetic_order": "none"}, "notes_on_the_results": {"notes": ["By Löwdin's projections, Sb's p orbital along the axis of Vzz holds 0.48 electrons, and the two across it 0.49 each on average. These counts move charge from anions to cations, so they compare only between sites with like neighbours, and to about 0.03 electron. In our tests an imbalance of under 0.2 electron followed the gradient poorly."]}, "run_times": {"this_property": ["r²SCAN+rVV10 single point with electric field gradients (15 atoms, 224 k-points): 9 s on 16 vCPUs (AMD EPYC).", "r²SCAN+rVV10 single point (15 atoms, 224 k-points): 13 s on 16 vCPUs (AMD EPYC).", "Together these used 5.9 vCPU-minutes."]}}